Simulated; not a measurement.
{"formula": "Li3TaO4", "space_group": "P2/c", "property": "spin–orbit splittings at the band edges", "method": {"name": "r²SCAN with spin–orbit coupling", "program": "dft", "known_error": "In our tests on 11 semiconductors with no atom heavier than tellurium, r²SCAN's split-off energies were typically 5% under the measured ones (in Carrier and Wei, arXiv:cond-mat/0403409), while its gaps are usually too narrow, and its spin splittings have had only one test against measurement (Sakano et al., arXiv:1205.3005)."}, "notes": ["The bands, and so the gap, were made self-consistent with spin–orbit coupling, with no atom moved.", "The crystal has an inversion, which with time reversal keeps every level twofold, so no band's spins are split.", "Coordinates of k are in the reciprocal axes of the conventional cell.", "The remaining notes are on the crystal's structure and ground state.", "A crystal with this formula and space group has been made, but this one began from another, predicted structure, and needn't have the same arrangement of atoms.", "In a wide-gap oxide of Ti, V, Nb, Ta, Mo or W, the gap in r²SCAN is typically 0 to 15% below the measured edge of absorption, by our tests."], "structure": {"cell": {"a": 5.106, "b": 6.03, "c": 5.107, "beta": 108.66}, "sites": [["Li", "2e", 0, 0.082, 0.25], ["Li", "2e", 0, 0.6318, 0.25], ["Li", "2f", 0.5, 0.8753, 0.25], ["Ta", "2f", 0.5, 0.3444, 0.25], ["O", "4g", 0.2569, 0.1366, 0.019], ["O", "4g", 0.276, 0.3921, 0.4997]], "relaxed_in": "r²SCAN", "starting_structure": "a calculated one from the Open Quantum Materials Database"}, "values": {"r²SCAN_gap_without_the_coupling_eV": 5.03, "r²SCAN_gap_with_the_coupling_eV": 5.01, "valence_top_at": "near k = (0.07, 0, −0.27)", "conduction_bottom_at": "Γ", "valence_spin_splitting_meV": 0, "valence_spin_splitting_coefficient_α_eV_Å": 0, "conduction_spin_splitting_meV": 0, "conduction_spin_splitting_coefficient_α_eV_Å": 0}, "measured": ["Measured on Li3TaO4 (alloy, Fm-3m): band gap 4.65 eV."], "ground_state": {"method": "r²SCAN", "program": "dft", "energy_above_hull_meV_per_atom": 0, "magnetic_order": "none"}, "notes_on_the_results": {"notes": ["Without the coupling, neither edge is a threefold level that lies clear of the other bands, so no split-off energy is given."]}, "run_times": {"this_property": ["r²SCAN+SOC single point with band energies (16 atoms, 60 k-points, with a search for the band edges over many further k-points): 12 s on 16 vCPUs (Intel Xeon)."]}}